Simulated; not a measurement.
{"formula": "In2O3", "crystal": "In2O3", "space_group": "Ia-3", "property": "how much a point defect lowers the lattice thermal conductivity", "of": {"defect": "Pt on In's site", "site": "8a (0, 0, 0)", "charge": 2, "unpaired_electrons": 1, "guest's_distance_from_that_site_in_r²SCAN_Å": 0.0, "masses_amu": {"Pt": 195.1, "In": 114.8}, "1e20_per_cm3_as_percent_of_the_atoms": 0.13}, "series": ["Defects on In's site in In2O3, at a charge of +2, as scatterers of heat", "Pt on In's site in In2O3, at each charge, as a scatterer of heat", "Pt on In's site in different crystals, at a charge of +2, as a scatterer of heat"], "method": {"programs": "VASP 6.6.1 for the forces, phono3py 4.13 for three-phonon scattering and the Boltzmann equation, FourPhonon 1.3 for four-phonon scattering, and our own scripts for the sum over the three lowest branches, isotope scattering (by Tamura's formula), relaxations, force constants and T-matrix", "steps": ["The defect's spin and starting structure were taken from a separate search of ours in VASP, among several structures.", "It was relaxed in r²SCAN in supercells of 80 and 160 sites, and from r²SCAN's structure in HSE06 and in PBEsol in 80, each at that method's own lattice constants, in a uniform background charge, with its spin held. Its distances and stretching constants are given for the large supercell in r²SCAN, and for the small one in the other two. ", "In each of those, force constants were calculated for the guest and its first neighbours, and for any far-moved or spin-bearing atoms and their neighbours, by moves of ±0.02 Å, with symmetry used for equivalent atoms. In r²SCAN's small supercell that was done for the nearest 13 atoms, out to about the second neighbours, and every method takes the outer ones' part from there. HSE06 and PBEsol take the change from the small supercell to the large one from r²SCAN. Further out, to about 9 Å, the change in the force constants comes from the defect's strain and the pure crystal's third-order constants.", "Each phonon's rate of scattering is the T-matrix's, which holds to all orders for one defect in an endless crystal (after Mingo and others, 2010). It's averaged over the defect's orientations, multiplied by the concentration, and added to the phonon's other rates. A rate that is given for a frequency is a weighted mean over the phonons within about 12% of it, each scaled to it as the fourth power (or within about 20% and as the square, for the pure crystal's). So near a sharp resonance it can be far from the rate at that very frequency. Mass and bonds interfere, so their separate parts don't add up to the whole. A resonance here is a frequency at which one scattering channel's phase shift rises through an odd multiple of π/2, where that channel scatters as strongly as it can. It may be sharp or very broad, and is counted only if the shift goes on by at least 0.1π before it falls back. The shifts are found with the crystal's spectrum smoothed over about 0.2% of its highest frequency, so a resonance that needs a sharper feature of that spectrum, such as a flat band's edge, isn't counted. In 200 tests on coarser grids of frequencies and wavevectors, 96% gave the same result within 3%. In the others the lowest resonance moved by up to 60%, or was found on only one grid.", "The pure crystal was relaxed in each method, at 0 K and with no thermal expansion. HSE06's was relaxed in r²SCAN with the hybrid's change in the forces and stress added, as found in a supercell of 80 atoms.", "Its harmonic force constants come from moving each atom by ±0.02 Å, in r²SCAN in a supercell of 160 atoms. HSE06's and PBEsol's are those, plus the method's own difference from r²SCAN in 80 atoms. Each supercell has one k-point, away from Γ, and a cutoff of 420 eV. The dipoles' long-range part has VASP's Born charges in PBEsol, and the electronic permittivity in r²SCAN from our DFT code. It's multiplied by 1.06 in HSE06 and 0.88 in PBEsol, as fitted to their distant force constants.", "Its third- and fourth-order constants were fitted to the forces in small, randomly shaken supercells, in r²SCAN and in PBEsol. HSE06 has no fit of its own. It takes r²SCAN's, with the third order multiplied by 1.03, the ratio of the two methods' cubic forces in one shaken supercell.", "The conductivity is the lattice's alone, with three-phonon, four-phonon and natural isotope scattering, and is a mean over directions unless one is named. Relaxation times were summed over a mesh of 343 wavevectors, except in the three lowest branches, which our own script summed over 6,000 distinct ones that crowd towards Γ. There the three- and four-phonon rates are interpolated, with the three-phonon ones near Γ calculated on meshes two and four times as fine. For longer waves than were calculated, both are taken to fall as the square of the frequency. What the full solution of the Boltzmann equation adds to the relaxation times' result was taken from a mesh of 125 wavevectors, and the tunnelling between branches was added."], "known_error": "This method missed our pass mark against measurements at 300 K. For 11 impurities that give few free carriers, r²SCAN's added thermal resistivity is typically off by a factor of 1.6, either way, where the mark was 1.5. The worst three are off by 2.5 to 3, and the conductivity itself typically by 22%. Of 21 pairs of their samples that differ clearly, 15 are in the right order. A twelfth impurity gave no result. No oxide is in that check. It's much worse for dopants that give free carriers. For five in Si, 3C-SiC and GaN, the measured added resistivity is typically four times r²SCAN's, and can be far more, probably because the carriers' own scattering is left out. So these values aren't those of a crystal with that many free carriers. The change in the force constants is cut off beyond the nearest atoms, in every method alike. Against r²SCAN's own forces for a frozen sound wave, on ten dopants, that put the bonds' part of the scattering off by about 10% in the middle of the acoustic band, and by a typical factor of 1.5 (2.7 at worst) at the lowest frequencies tested, either way. Against published calculations of 12 defects, r²SCAN's added resistivity is within 40% for nine. For three shallow dopants it's about two to four times smaller than theirs, which we haven't explained."}, "results": {"r²SCAN": {"mean_conductivity_at_300_K_without_free_carriers_W_per_m_K": {"pure": 12.9, "1e17 per cm³": 12.9, "1e18 per cm³": 12.9, "1e19 per cm³": 12.8, "1e20 per cm³": 11.8, "1e21 per cm³": 7.79}, "defects_per_cm3_that_lower_it_by": {"a tenth": 1.2e+20, "half": "over 1e21"}, "with_1e20_defects_per_cm3": {"fall_at_300_K_percent": 8.6, "added_thermal_resistivity_at_300_K_m_K_per_kW": 7.3, "conductivity_at_300_K_with_part_of_the_scattering_W_per_m_K": {"the change of mass alone": 11.9, "the change of the bonds alone": 11.9}, "other_conductivities_W_per_m_K": {"at 200 K": {"pure": 22.4, "with_defects": 19.1}, "at 400 K": {"pure": 9.29, "with_defects": 8.73}, "at 600 K": {"pure": 6.12, "with_defects": 5.9}, "with boundaries that limit free paths to 20 nm, at 300 K": {"pure": 3.85, "with_defects": 3.57}, "with boundaries that limit free paths to 100 nm, at 300 K": {"pure": 6.41, "with_defects": 5.83}, "with boundaries that limit free paths to 1000 nm, at 300 K": {"pure": 10.1, "with_defects": 9.19}}, "below_which_half_of_the_heat_is_carried_by_relaxation_times_at_300_K": {"frequency_THz": {"pure": 1.6}, "free_path_nm": {"pure": 140}}, "mean_scattering_rates_of_phonons_at_300_K_per_ns": {"0.5 THz": {"by_the_defects": 0.039, "by_their_mass_alone": 0.0079, "by_their_bonds_alone": 0.032, "in_the_pure_crystal": 4.0}, "1 THz": {"by_the_defects": 0.51, "by_their_mass_alone": 0.14, "by_their_bonds_alone": 0.41, "in_the_pure_crystal": 14}, "1.5 THz": {"by_the_defects": 2.2, "by_their_mass_alone": 0.95, "by_their_bonds_alone": 1.7, "in_the_pure_crystal": 30}, "2 THz": {"by_the_defects": 6.8, "by_their_mass_alone": 5.3, "by_their_bonds_alone": 5.1, "in_the_pure_crystal": 52}, "3 THz": {"by_the_defects": 25, "by_their_mass_alone": 34, "by_their_bonds_alone": 29, "in_the_pure_crystal": 110}, "4 THz": {"by_the_defects": 49, "by_their_mass_alone": 27, "by_their_bonds_alone": 52, "in_the_pure_crystal": 190}}}, "lowest_resonance": {"frequency_THz": 3.7}, "the_guest's_neighbours": [{"to": "2 O", "distance_Å": 2.0, "stretching_constant_eV_per_Å2": 10.9}, {"to": "2 O", "distance_Å": 2.02, "stretching_constant_eV_per_Å2": 10.2}, {"to": "2 O", "distance_Å": 2.04, "stretching_constant_eV_per_Å2": 9.9}], "In's_neighbours_in_the_pure_crystal": [{"to": "6 O", "distance_Å": 2.19, "stretching_constant_eV_per_Å2": 4.3}], "principal_stiffnesses_against_moving_that_atom_alone_eV_per_Å2": {"Pt": [33.2, 44.3, 45.4], "In in the pure crystal": [10.5, 19.1, 19.1]}}, "HSE06": {"mean_conductivity_at_300_K_without_free_carriers_W_per_m_K": {"pure": 12.3, "1e17 per cm³": 12.3, "1e18 per cm³": 12.3, "1e19 per cm³": 12.1, "1e20 per cm³": 11.1, "1e21 per cm³": 7.29}, "defects_per_cm3_that_lower_it_by": {"a tenth": 1e+20, "half": "over 1e21"}, "with_1e20_defects_per_cm3": {"fall_at_300_K_percent": 9.8, "added_thermal_resistivity_at_300_K_m_K_per_kW": 8.8, "conductivity_at_300_K_with_part_of_the_scattering_W_per_m_K": {"the change of mass alone": 11.5, "the change of the bonds alone": 11.3}, "other_conductivities_W_per_m_K": {"at 200 K": {"pure": 21.1, "with_defects": 17.7}, "at 400 K": {"pure": 8.93, "with_defects": 8.31}, "at 600 K": {"pure": 5.99, "with_defects": 5.73}, "with boundaries that limit free paths to 20 nm, at 300 K": {"pure": 3.85, "with_defects": 3.52}, "with boundaries that limit free paths to 100 nm, at 300 K": {"pure": 6.29, "with_defects": 5.61}, "with boundaries that limit free paths to 1000 nm, at 300 K": {"pure": 9.77, "with_defects": 8.71}}, "below_which_half_of_the_heat_is_carried_by_relaxation_times_at_300_K": {"frequency_THz": {"pure": 1.6}, "free_path_nm": {"pure": 130}}, "mean_scattering_rates_of_phonons_at_300_K_per_ns": {"0.5 THz": {"by_the_defects": 0.032, "by_their_mass_alone": 0.0074, "by_their_bonds_alone": 0.025, "in_the_pure_crystal": 4.2}, "1 THz": {"by_the_defects": 0.46, "by_their_mass_alone": 0.13, "by_their_bonds_alone": 0.36, "in_the_pure_crystal": 14}, "1.5 THz": {"by_the_defects": 2.3, "by_their_mass_alone": 0.86, "by_their_bonds_alone": 1.8, "in_the_pure_crystal": 32}, "2 THz": {"by_the_defects": 8.4, "by_their_mass_alone": 4.8, "by_their_bonds_alone": 6.1, "in_the_pure_crystal": 55}, "3 THz": {"by_the_defects": 38, "by_their_mass_alone": 36, "by_their_bonds_alone": 37, "in_the_pure_crystal": 120}, "4 THz": {"by_the_defects": 61, "by_their_mass_alone": 26, "by_their_bonds_alone": 63, "in_the_pure_crystal": 210}}}, "lowest_resonance": "none up to 4.8 THz, below which over 90% of the pure crystal's heat is carried", "the_guest's_neighbours": [{"to": "2 O", "distance_Å": 1.95, "stretching_constant_eV_per_Å2": 13.2}, {"to": "2 O", "distance_Å": 2.01, "stretching_constant_eV_per_Å2": 9.7}, {"to": "2 O", "distance_Å": 2.03, "stretching_constant_eV_per_Å2": 10.4}], "In's_neighbours_in_the_pure_crystal": [{"to": "6 O", "distance_Å": 2.18, "stretching_constant_eV_per_Å2": 4.2}], "principal_stiffnesses_against_moving_that_atom_alone_eV_per_Å2": {"Pt": [34.9, 46.8, 51.3], "In in the pure crystal": [10.6, 19.2, 19.2]}}, "PBEsol": {"no_result": "Relaxed in PBEsol, in the small supercell, its highest filled level lies only 0.04 eV below the lowest empty one of that spin. Its vibrations would then mix those levels, which force constants don't describe."}}, "agreement": "At 300 K, 1e20 of these defects per cm³ lower the mean conductivity by 8.6% in r²SCAN and 9.8% in HSE06. So the methods roughly agree on the added resistivity, whose largest value is 1.21 times the smallest. Beside that of the In that it replaces, the guest's mean stiffness is 152% higher in r²SCAN and 172% higher in HSE06. In r²SCAN and HSE06 the changes of mass and of the bonds scatter about equally. The lowest resonance is at 3.7 THz in r²SCAN, but HSE06 has none in the range that was searched.", "structure": {"host": {"cell_in_Å": {"r²SCAN": {"a": 10.176}, "HSE06": {"a": 10.151}, "PBEsol": {"a": 10.17}}, "sites_in_r²SCAN": [["In", "8a", 0.0, 0.0, 0.0], ["In", "24d", 0.2838, 0.0, 0.25], ["O", "48e", 0.0954, 0.1402, 0.6321]], "starting_structure": "a measured one from the Crystallography Open Database"}, "the_guest's_place_in_r²SCAN_as_fractions_of_the_cell": [0.0, 0.0, 0.0], "nearby_atoms_in_r²SCAN_in_Å_from_the_guest_with_x_along_a_and_y_in_the_plane_of_a_and_b": [["Pt", 0.0, 0.0, 0.0], ["O", -1.32, -1.25, 0.85], ["O", 1.32, 1.25, -0.85], ["O", -1.28, 0.87, -1.29], ["O", 1.28, -0.87, 1.29], ["O", 0.89, -1.32, -1.29], ["O", -0.89, 1.32, 1.29], ["In", 2.21, 0.0, -2.55], ["In", -2.21, 0.0, 2.55], ["In", -2.56, 2.2, 0.03], ["In", 2.56, -2.2, -0.03], ["In", 0.02, -2.56, 2.2], ["In", -0.02, 2.56, -2.2]]}, "notes": {"on all the methods": ["These values are for this defect alone, spread at random, with no clusters or precipitates. The higher concentrations may be far more than the crystal can dissolve.", "A charged defect comes with free carriers or with other defects that balance its charge, and their own scattering is left out, as is any heat that carriers conduct. For a shallow dopant, the free carriers can scatter more than the dopant does.", "The charge's pull on the ions is included only within the supercell. In 16 tests in r²SCAN, carrying it on to 11 Å by Coulomb's law typically raised the added resistivity by about 10% (from −4 to +21%), so it's probably a little low here, unless other charges screen that pull. The rates at the lowest frequencies typically rose by half, and at most nearly threefold, while some others fell. In 56 more tests it moved the lowest resonance by over 10% in about a tenth, and at most by a factor of two.", "Scattering by the defect's spin, or by its hopping between equivalent distortions, is left out.", "Spin–orbit coupling is left out.", "In r²SCAN, the added resistivity at 1e20 per cm³ changes by 3% without the finest mesh of wavevectors, by relaxation times, and by 11% if the second neighbours' own force constants come from the strain alone.", "The pure crystal's own force constants and scattering rates were calculated once beforehand, in 3,267 core-hours, which the runs below leave out.", "VASP prints its BRMIX warning once in a charged cell's first, rough run, since that starts from neutral atoms' density. That one is harmless."], "on r²SCAN": ["Its highest filled level lies only 0.13 eV below the lowest empty one of that spin. The force constants are sensitive to that gap, and phonons may also scatter by exciting the electrons, which is left out."]}, "run_times": ["r²SCAN relaxation in VASP, 3 runs (80 to 160 atoms): 918 to 4,589 s each on 32 vCPUs (AMD EPYC).", "r²SCAN force constants in VASP, 8 runs (80 to 160 atoms): 1,015 to 10,277 s each on 32 vCPUs (AMD EPYC, Intel Xeon).", "the change in the force constants, and the supercell's stability, 3 runs: 2 to 3 s each on 4 vCPUs (AMD EPYC, Intel Xeon).", "the T-matrix, and the Boltzmann equation in phono3py, 2 runs: 278 to 404 s each on 16 vCPUs (AMD EPYC).", "the scattering's phase shifts, for any resonances, 2 runs: 102 to 106 s each on 16 vCPUs (AMD EPYC, Intel Xeon).", "HSE06 relaxation in VASP, 2 runs (80 atoms): 1,523 to 1,838 s each on 32 vCPUs (AMD EPYC, Intel Xeon).", "HSE06 single point, with the orbitals' phases, in VASP (80 atoms): 788 s on 32 vCPUs (Intel Xeon).", "HSE06 force constants in VASP, 4 runs (80 atoms): 3,689 to 5,267 s each on 32 vCPUs (AMD EPYC, Intel Xeon).", "PBEsol relaxation in VASP (80 atoms): 768 s on 16 vCPUs (AMD EPYC)."]}